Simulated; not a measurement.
{"material": "RuAl(110) on TiSi-ended Ti₅Si₃(10−11) (Mn₅Si₃ structure)", "family": "metal films on ceramics with which they would react", "design": {"metal": "RuAl(110)", "substrate": "Ti5Si3(10-11):TiSi"}, "interface": "RuAl(110) on TiSi-ended Ti₅Si₃(10−11) (Mn₅Si₃ structure)", "metal_structure": "caesium chloride", "model": "A clean film on a clean face, at 0 K. It is strained to a common cell with at least six of its atoms to a layer, and never to a smaller one or a multiple of that, even where the two lattices match, so it usually meets the face at many different sites. The work of adhesion is the work to part them, or twice the metal's surface energy if that is less. The contact angle follows from it by the Young–Dupré equation.", "method": "r²SCAN+rVV10 with PAW at 450 eV, in the DFT code. The learned potential PET-MAD searched for the face's reconstruction and the film's placing, and DFT relaxed the lowest that it found, with the ceramic's lower half held and the film's outer layers rigid. There is no dipole correction. Each material's crystal and surface energy, and an insulator's band edges, were calculated once beforehand, and aren't among this design's timed runs.", "check_against_measurements": {"summary": "This method failed its check. On 45 pairs that would react, changes in the work of adhesion were 1.3 J/m² from those of liquid drops, mostly read at second hand, where 0.45 was allowed and predicting none gives 0.94. Under half of the large changes had the right sign. The drops' works were divided by 0.78, for temperature. A real drop lies on the products of its reaction, while this film lies on the unreacted crystal. The angle was not scored, and the height and any barrier are unchecked.", "properties": {}}, "known_limit": "The work to part is the strained film's, while the metal's surface energy is the unstrained one. The contact angle, the cap on the work of adhesion and any interface energy therefore mix the two, and may be biased where the strain changes the film's area by over 5%, as it does in this cell. The size of that bias wasn't calculated.", "warnings": ["This face's ending names its highest atoms, or an ionic crystal's highest cation, which needn't make up its whole outer plane.", "The film is perfectly ordered, and none of its elements is let gather at a face. Its contact angle is only formal."], "work_of_adhesion_J_per_m2": 3.88, "work_to_part_J_per_m2": 3.88, "work_to_part_before_sides_relax_J_per_m2": 4.47, "work_to_part_by_PET_MAD_J_per_m2": 3.41, "given_back_as_sides_relax_J_per_m2": {"film": 0.26, "ceramic": 0.32}, "contact_angle_degrees": 64, "metal_surface_energy_J_per_m2": 2.7, "ceramic_surface_energy_mean_of_both_faces_J_per_m2": 2.6, "first_layer_above_highest_ceramic_atom_angstrom": 1.68, "first_layer_to_nearest_ceramic_atom": {"Al–Ti": {"least_angstrom": 2.84, "mean_angstrom": 3.05, "film_atoms": 9, "film_atoms_near_the_least": 7, "near_means_within_angstrom": 0.35}, "Al–Si": {"least_angstrom": 2.36, "mean_angstrom": 2.65, "film_atoms": 9, "film_atoms_near_the_least": 5, "near_means_within_angstrom": 0.35}, "Ru–Ti": {"least_angstrom": 2.13, "mean_angstrom": 2.49, "film_atoms": 9, "film_atoms_near_the_least": 5, "near_means_within_angstrom": 0.35}, "Ru–Si": {"least_angstrom": 2.36, "mean_angstrom": 2.9, "film_atoms": 9, "film_atoms_near_the_least": 5, "near_means_within_angstrom": 0.35}}, "in_the_top_angstrom_of_a_cell_of_the_bare_face": "3 Ti and 3 Si", "area_angstrom2": 122.1, "film_principal_strains": [0.0617, 0.0191], "angle_as_laid_between_film_shortest_in_plane_bond_and_face_shortest_repeat_degrees": 20.2, "k_mesh": [4, 2, 1], "crystals": ["Ti₅Si₃ is indexed in P63/mcm, with a = 7.432 Å, c = 5.100 Å, as DFT relaxed it. It started from the Crystallography Open Database's entry 1541130, which PET-MAD relaxed first.", "RuAl is indexed in Pm-3m, with a = 2.977 Å, as DFT relaxed it. It started from the Crystallography Open Database's entry 1527371, which PET-MAD relaxed first."], "structure_relaxed_by_PET_MAD": {"cell_angstrom": [[3.064, 6.771, 0.0], [-14.963, 6.771, 0.0], [0.0, 0.0, 30.024]], "elements": ["Ti", "Ti", "Ti", "Ti", "Si", "Si", "Ti", "Ti", "Ti", "Ti", "Si", "Si", "Ti", "Ti", "Si", "Si", "Ti", "Ti", "Ti", "Ti", "Si", "Si", "Ti", "Ti", "Ti", "Ti", "Si", "Si", "Ti", "Ti", "Si", "Si", "Ti", "Ti", "Ti", "Ti", "Si", "Si", "Ti", "Ti", "Ti", "Ti", "Si", "Si", "Ti", "Ti", "Si", "Si", "Ti", "Ti", "Ti", "Ti", "Si", "Si", "Ti", "Ti", "Ti", "Ti", "Si", "Si", "Ti", "Ti", "Si", "Si", "Ti", "Ti", "Ti", "Ti", "Si", "Si", "Ti", "Ti", "Ti", "Ti", "Si", "Si", "Ti", "Ti", "Si", "Si", "Ti", "Ti", "Ti", "Ti", "Si", "Si", "Ti", "Ti", "Ti", "Ti", "Si", "Si", "Ti", "Ti", "Si", "Si", "Al", "Al", "Al", "Al", "Al", "Al", "Al", "Al", "Al", "Ru", "Ru", "Ru", "Ru", "Ru", "Ru", "Ru", "Ru", "Ru", "Al", "Al", "Al", "Al", "Al", "Al", "Al", "Al", "Al", "Ru", "Ru", "Ru", "Ru", "Ru", "Ru", "Ru", "Ru", "Ru", "Al", "Al", "Al", "Al", "Al", "Al", "Al", "Al", "Al", "Ru", "Ru", "Ru", "Ru", "Ru", "Ru", "Ru", "Ru", "Ru", "Al", "Al", "Al", "Al", "Al", "Al", "Al", "Al", "Al", "Ru", "Ru", "Ru", "Ru", "Ru", "Ru", "Ru", "Ru", "Ru"], "positions_angstrom": [[-3.651, 2.605, 5.5], [-9.601, 9.376, 5.5], [1.181, 2.77, 5.7], [-4.768, 9.541, 5.7], [-0.786, 6.891, 5.846], [-9.8, 6.891, 5.846], [1.796, 7.247, 5.846], [-7.218, 7.247, 5.846], [-5.739, 4.661, 6.399], [-11.688, 11.432, 6.399], [-4.654, 7.025, 6.165], [-13.667, 7.025, 6.165], [-2.682, 5.23, 6.44], [-8.632, 12.001, 6.44], [-1.295, 3.04, 6.533], [-7.244, 9.811, 6.533], [-2.668, 8.343, 7.215], [-11.682, 8.343, 7.215], [0.328, 4.964, 7.283], [-8.686, 4.964, 7.283], [-4.104, 3.46, 7.873], [-10.054, 10.23, 7.873], [-2.686, 1.252, 7.895], [-8.636, 8.023, 7.895], [0.307, 1.906, 8.243], [-5.643, 8.677, 8.243], [2.285, 6.273, 8.226], [-6.728, 6.273, 8.226], [-4.134, 5.951, 8.548], [-13.148, 5.951, 8.548], [-1.558, 6.375, 8.6], [-10.572, 6.375, 8.6], [-6.443, 3.924, 9.23], [-12.392, 10.694, 9.23], [-1.888, 3.914, 9.218], [-7.838, 10.685, 9.218], [-3.666, 8.21, 9.786], [-12.68, 8.21, 9.786], [-1.084, 8.627, 9.914], [-10.098, 8.627, 9.914], [0.384, 5.937, 10.229], [-8.629, 5.937, 10.229], [-1.565, 1.589, 10.231], [-7.514, 8.36, 10.231], [-5.594, 6.61, 10.554], [-14.608, 6.61, 10.554], [-4.212, 4.385, 10.652], [-10.162, 11.156, 10.652], [0.349, 2.899, 11.259], [-5.556, 9.696, 11.266], [-2.581, 6.255, 11.21], [-11.569, 6.248, 11.24], [1.973, 4.765, 11.853], [-6.976, 4.814, 11.876], [-2.536, 9.332, 11.916], [-11.602, 9.308, 11.863], [-2.558, 3.198, 12.26], [-8.479, 10.015, 12.2], [-0.651, 7.523, 12.243], [-9.63, 7.606, 12.257], [-1.122, 0.492, 12.565], [-7.028, 7.388, 12.558], [-4.44, 7.756, 12.715], [-13.519, 7.687, 12.63], [-0.405, 5.191, 13.376], [-9.298, 5.321, 13.314], [-4.668, 5.267, 13.207], [-10.758, 11.984, 13.181], [-0.659, 2.679, 13.957], [-6.575, 9.632, 13.925], [-3.957, 10.004, 14.012], [-13.039, 9.878, 13.921], [-2.507, 7.154, 14.297], [-11.569, 7.319, 14.16], [-4.409, 2.941, 14.198], [-10.377, 9.644, 14.095], [0.382, 7.776, 14.549], [-8.462, 7.826, 14.631], [1.882, 5.595, 14.593], [-6.927, 5.777, 14.511], [-2.433, 4.078, 15.462], [-8.608, 11.168, 15.002], [-5.463, 7.767, 15.575], [-14.423, 7.321, 15.31], [-0.93, 6.092, 16.212], [-10.207, 6.25, 15.872], [0.502, 3.831, 16.097], [-8.631, 4.371, 16.01], [-5.169, 4.965, 16.209], [-11.382, 11.192, 16.11], [-3.66, 9.626, 16.501], [-12.587, 8.797, 16.282], [-4.203, 1.987, 16.571], [-9.955, 8.684, 16.506], [-1.299, 1.907, 16.383], [-7.377, 9.358, 16.328], [-8.33, 10.977, 18.254], [-8.963, 13.902, 18.302], [-13.218, 13.128, 18.213], [-9.697, 17.031, 18.434], [-14.05, 16.293, 18.494], [-18.303, 15.206, 18.535], [-14.726, 19.147, 18.284], [-18.998, 18.437, 18.388], [-4.572, 14.571, 18.336], [-5.706, 9.645, 18.095], [-6.469, 12.825, 18.145], [-10.832, 12.076, 18.206], [-7.192, 15.932, 18.577], [-11.429, 15.131, 18.004], [-15.757, 14.191, 18.384], [-12.232, 18.201, 18.184], [-16.546, 17.238, 18.282], [-17.113, 20.192, 18.102], [-6.167, 11.247, 20.32], [-6.773, 14.226, 20.423], [-11.172, 13.597, 20.332], [-7.509, 17.431, 20.47], [-11.807, 16.546, 20.33], [-16.162, 15.781, 20.432], [-12.427, 19.512, 20.459], [-16.836, 18.803, 20.381], [-17.438, 21.785, 20.364], [-4.941, 16.174, 20.302], [-8.627, 12.408, 20.324], [-9.983, 18.485, 20.359], [-9.337, 15.417, 20.348], [-13.629, 14.664, 20.329], [-14.928, 20.6, 20.405], [-14.343, 17.702, 20.399], [-18.662, 16.895, 20.374], [-4.318, 13.149, 20.359], [-8.349, 10.902, 22.419], [-8.991, 13.911, 22.419], [-13.337, 13.159, 22.419], [-9.632, 16.921, 22.419], [-13.978, 16.168, 22.419], [-18.325, 15.416, 22.419], [-14.62, 19.178, 22.419], [-18.966, 18.425, 22.419], [-4.644, 14.664, 22.419], [-5.855, 9.774, 22.419], [-6.497, 12.783, 22.419], [-10.843, 12.03, 22.419], [-7.138, 15.792, 22.419], [-11.484, 15.04, 22.419], [-15.831, 14.288, 22.419], [-12.126, 18.049, 22.419], [-16.472, 17.297, 22.419], [-17.114, 20.306, 22.419], [-6.176, 11.278, 24.524], [-6.817, 14.288, 24.524], [-11.164, 13.535, 24.524], [-7.459, 17.297, 24.524], [-11.805, 16.544, 24.524], [-16.152, 15.792, 24.524], [-12.446, 19.554, 24.524], [-16.793, 18.802, 24.524], [-17.434, 21.811, 24.524], [-4.965, 16.168, 24.524], [-8.67, 12.407, 24.524], [-9.953, 18.425, 24.524], [-9.311, 15.416, 24.524], [-13.658, 14.664, 24.524], [-14.94, 20.682, 24.524], [-14.299, 17.673, 24.524], [-18.646, 16.921, 24.524], [-4.323, 13.159, 24.524]]}, "structure_relaxed_by_DFT": {"cell_angstrom": [[3.064, 6.771, 0.0], [-14.963, 6.771, 0.0], [0.0, 0.0, 30.024]], "elements": ["Ti", "Ti", "Ti", "Ti", "Si", "Si", "Ti", "Ti", "Ti", "Ti", "Si", "Si", "Ti", "Ti", "Si", "Si", "Ti", "Ti", "Ti", "Ti", "Si", "Si", "Ti", "Ti", "Ti", "Ti", "Si", "Si", "Ti", "Ti", "Si", "Si", "Ti", "Ti", "Ti", "Ti", "Si", "Si", "Ti", "Ti", "Ti", "Ti", "Si", "Si", "Ti", "Ti", "Si", "Si", "Ti", "Ti", "Ti", "Ti", "Si", "Si", "Ti", "Ti", "Ti", "Ti", "Si", "Si", "Ti", "Ti", "Si", "Si", "Ti", "Ti", "Ti", "Ti", "Si", "Si", "Ti", "Ti", "Ti", "Ti", "Si", "Si", "Ti", "Ti", "Si", "Si", "Ti", "Ti", "Ti", "Ti", "Si", "Si", "Ti", "Ti", "Ti", "Ti", "Si", "Si", "Ti", "Ti", "Si", "Si", "Al", "Al", "Al", "Al", "Al", "Al", "Al", "Al", "Al", "Ru", "Ru", "Ru", "Ru", "Ru", "Ru", "Ru", "Ru", "Ru", "Al", "Al", "Al", "Al", "Al", "Al", "Al", "Al", "Al", "Ru", "Ru", "Ru", "Ru", "Ru", "Ru", "Ru", "Ru", "Ru", "Al", "Al", "Al", "Al", "Al", "Al", "Al", "Al", "Al", "Ru", "Ru", "Ru", "Ru", "Ru", "Ru", "Ru", "Ru", "Ru", "Al", "Al", "Al", "Al", "Al", "Al", "Al", "Al", "Al", "Ru", "Ru", "Ru", "Ru", "Ru", "Ru", "Ru", "Ru", "Ru"], "positions_angstrom": [[-3.651, 2.605, 5.5], [-9.601, 9.376, 5.5], [1.181, 2.77, 5.7], [-4.768, 9.541, 5.7], [-0.786, 6.891, 5.846], [-9.8, 6.891, 5.846], [1.796, 7.247, 5.846], [-7.218, 7.247, 5.846], [-5.739, 4.661, 6.399], [-11.688, 11.432, 6.399], [-4.654, 7.025, 6.165], [-13.667, 7.025, 6.165], [-2.682, 5.23, 6.44], [-8.632, 12.001, 6.44], [-1.295, 3.04, 6.533], [-7.244, 9.811, 6.533], [-2.668, 8.343, 7.215], [-11.682, 8.343, 7.215], [0.328, 4.964, 7.283], [-8.686, 4.964, 7.283], [-4.104, 3.46, 7.873], [-10.054, 10.23, 7.873], [-2.686, 1.252, 7.895], [-8.636, 8.023, 7.895], [0.307, 1.906, 8.243], [-5.643, 8.677, 8.243], [2.285, 6.273, 8.226], [-6.728, 6.273, 8.226], [-4.134, 5.951, 8.548], [-13.148, 5.951, 8.548], [-1.558, 6.375, 8.6], [-10.572, 6.375, 8.6], [-6.443, 3.924, 9.23], [-12.392, 10.694, 9.23], [-1.888, 3.914, 9.218], [-7.838, 10.685, 9.218], [-3.666, 8.21, 9.786], [-12.68, 8.21, 9.786], [-1.084, 8.627, 9.914], [-10.098, 8.627, 9.914], [0.384, 5.937, 10.229], [-8.629, 5.937, 10.229], [-1.565, 1.589, 10.231], [-7.514, 8.36, 10.231], [-5.594, 6.61, 10.554], [-14.608, 6.61, 10.554], [-4.212, 4.385, 10.652], [-10.162, 11.156, 10.652], [0.375, 2.903, 11.231], [-5.534, 9.689, 11.243], [-2.57, 6.26, 11.205], [-11.566, 6.249, 11.208], [1.979, 4.776, 11.869], [-6.981, 4.815, 11.888], [-2.53, 9.328, 11.911], [-11.588, 9.313, 11.851], [-2.538, 3.2, 12.247], [-8.464, 10.01, 12.192], [-0.633, 7.535, 12.267], [-9.629, 7.6, 12.249], [-1.105, 0.515, 12.558], [-7.026, 7.374, 12.528], [-4.443, 7.748, 12.712], [-13.497, 7.681, 12.61], [-0.348, 5.215, 13.396], [-9.275, 5.309, 13.31], [-4.678, 5.251, 13.169], [-10.714, 11.978, 13.146], [-0.643, 2.702, 13.961], [-6.554, 9.61, 13.894], [-3.924, 9.98, 14.011], [-13.007, 9.868, 13.899], [-2.509, 7.131, 14.266], [-11.565, 7.328, 14.137], [-4.389, 2.935, 14.195], [-10.349, 9.651, 14.089], [0.453, 7.765, 14.588], [-8.437, 7.821, 14.581], [1.963, 5.594, 14.543], [-6.924, 5.761, 14.498], [-2.427, 4.064, 15.466], [-8.544, 11.131, 15.0], [-5.394, 7.762, 15.462], [-14.379, 7.364, 15.237], [-0.994, 6.076, 16.145], [-10.168, 6.256, 15.784], [0.582, 3.896, 16.026], [-8.653, 4.344, 15.979], [-5.142, 4.975, 16.183], [-11.284, 11.184, 16.118], [-3.669, 9.643, 16.494], [-12.545, 8.808, 16.285], [-4.247, 1.966, 16.558], [-9.921, 8.664, 16.48], [-1.186, 1.987, 16.361], [-7.331, 9.281, 16.309], [-8.383, 10.931, 18.199], [-8.982, 13.85, 18.235], [-13.253, 13.138, 18.176], [-9.785, 17.047, 18.383], [-14.098, 16.261, 18.446], [-18.35, 15.168, 18.482], [-14.77, 19.126, 18.194], [-19.039, 18.425, 18.327], [-4.633, 14.554, 18.309], [-5.716, 9.607, 18.074], [-6.517, 12.783, 18.07], [-10.89, 12.074, 18.234], [-7.293, 15.947, 18.505], [-11.409, 15.093, 17.963], [-15.799, 14.122, 18.343], [-12.286, 18.163, 18.096], [-16.56, 17.197, 18.238], [-17.159, 20.165, 18.095], [-6.202, 11.22, 20.262], [-6.803, 14.208, 20.35], [-11.218, 13.596, 20.308], [-7.528, 17.4, 20.437], [-11.844, 16.53, 20.272], [-16.202, 15.756, 20.378], [-12.449, 19.478, 20.408], [-16.874, 18.779, 20.33], [-17.483, 21.774, 20.324], [-4.995, 16.158, 20.231], [-8.658, 12.39, 20.264], [-10.027, 18.466, 20.307], [-9.358, 15.393, 20.279], [-13.662, 14.647, 20.264], [-14.95, 20.572, 20.339], [-14.386, 17.692, 20.33], [-18.69, 16.879, 20.3], [-4.372, 13.126, 20.304], [-8.383, 10.887, 22.352], [-9.025, 13.896, 22.352], [-13.371, 13.144, 22.352], [-9.666, 16.906, 22.352], [-14.013, 16.154, 22.352], [-18.359, 15.401, 22.352], [-14.654, 19.163, 22.352], [-19.0, 18.41, 22.352], [-4.678, 14.649, 22.352], [-5.89, 9.759, 22.352], [-6.531, 12.768, 22.352], [-10.877, 12.016, 22.352], [-7.172, 15.777, 22.352], [-11.519, 15.025, 22.352], [-15.865, 14.273, 22.352], [-12.16, 18.034, 22.352], [-16.506, 17.282, 22.352], [-17.148, 20.291, 22.352], [-6.21, 11.263, 24.457], [-6.852, 14.273, 24.457], [-11.198, 13.52, 24.457], [-7.493, 17.282, 24.457], [-11.839, 16.53, 24.457], [-16.186, 15.777, 24.457], [-12.481, 19.539, 24.457], [-16.827, 18.787, 24.457], [-17.468, 21.796, 24.457], [-4.999, 16.153, 24.457], [-8.704, 12.392, 24.457], [-9.987, 18.41, 24.457], [-9.345, 15.401, 24.457], [-13.692, 14.649, 24.457], [-14.974, 20.667, 24.457], [-14.333, 17.658, 24.457], [-18.68, 16.906, 24.457], [-4.358, 13.144, 24.457]]}, "notes_on_the_results": {"warnings": ["By PET-MAD's energies of known phases, these two would react, by 0.11 eV an atom. This is their contact before any new phase has grown."]}, "run_times": ["search of a film's placings with PET-MAD (168 atoms): 100 s on 16 vCPUs (Intel Xeon).", "r²SCAN+rVV10 relaxation of a slab, 5 runs (72 to 168 atoms): 101 to 968 s each on 16 vCPUs (AMD EPYC, Intel Xeon)."]}